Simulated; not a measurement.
{"property": "capture of carriers at a defect's level", "host": "wurtzite AlN", "formula": "AlN", "space_group": "P6_3mc", "defect": "Hf on a site of Al next to O on a site of N", "symbol": "Hf_Al–O_N", "level": "(-1/-2)", "method": "Every value is calculated by DFT, and not measured, in our plane-wave PAW DFT code. Each is under its method's name: the screened hybrid HSE06; DD-r²SCAN, which is r²SCAN with a share of 1/ε∞ = 0.236 of unscreened exact exchange; the middle-range hybrid HISS; or plain r²SCAN, whose gap is too narrow. The cell has 160 sites, on r²SCAN's lattice, with one mean-value k-point and smooth cutoffs centred on 510 eV (HSE06 and HISS) and 540 eV (DD-r²SCAN and r²SCAN). Each charge's start came from a search of many sites, shapes and spins in r²SCAN and HSE06, on an earlier build. HSE06 relaxed those starts. To find two states that a downhill path joins, one charge's structure is then given the other charge and relaxed. Each method relaxed both states at those spins, and followed each along the line through the minima, with closed shells kept unpolarised. Lower electronic states were searched for at both minima's structures, and not at the other points. The points take a looser SCF tolerance than the default, which moved a test's energy by under 0.2 meV. Where the carrier leaves its orbital on the defect, the difference of the two curves is extended as a straight line. Levels have Kumagai and Oba's correction (Phys. Rev. B 89, 195205), and count from that method's own band edges. The ions beyond the cell are added, as a second vibration that a point charge displaces, to the relaxation energies, Huang–Rhys factors, light, barriers and cross-sections. Cross-sections follow Alkauskas, Yan and Van de Walle (Phys. Rev. B 90, 075202), on each method's anharmonic curves. All take HSE06's electron–phonon coupling with the bands within 26 meV of the edge, uncorrected for the cell's charge, and a point charge's Sommerfeld factor at HSE06's harmonic mean mass. That analysis is by our own code. There is no spin–orbit coupling, dispersion term, vibrational entropy or narrowing of the gap by vibrations.", "lab_check": {"result": "This kind missed most of the marks that were set before it was compared with measurements. Only its levels passed. The figures are HSE06's, mostly for Si, Ge and GaN, and no gate oxide or silicon nitride was checked.", "levels": "Passed in HSE06 and DD-r²SCAN, and missed in the other two. 55 of 57 were found, and missed by 0.13 eV on average (10% of the gap), and by up to 0.67. DD-r²SCAN's missed by 0.13, HISS's by 0.18 and r²SCAN's by 0.28. Differences within a host missed by 0.14 eV, which is 90% of their mean size, though those over 0.2 eV had the right sign in 93% of pairs. The only three in oxides (Ga₂O₃ and ZnO) were all about 0.4 eV too shallow (34 to 71% of their depth). HSE06's gaps of GaN and AlN are 8% too narrow, and the other hybrids' 5 to 16% too wide. Oxides' gaps may be further off.", "relaxation_energies": "Missed. 20 were too large by 0.17 eV on average (53% of the measured mean), as an offset and not a factor, and the other hybrids' were larger still. In GaN about 0.07 eV of that comes from how the measured ones are defined. Changes within a host were good to 28%, and those over 0.1 eV had the right sign in 96% of pairs. Ten phonon energies were 37% too low, largely as they leave out the ions beyond the cell.", "light": "Missed. All 16 energies were too low, by 0.45 eV on average (17%; DD-r²SCAN's missed by 12% and HISS's by 11%) and by up to 1.3 in ZnO, though changes over 0.2 eV within a host all had the right sign. Ten widths in GaN were within 11% on average, but their order was unreliable.", "cross_sections": "Missed badly. 30 of 44 got a value. The 16 that release under three times their relaxation energy were off by a median factor of 10, and by up to 10⁵. The other 14 were off by a median factor of about 6,000, and by up to 10¹⁰ or more, nearly all too low, as were all 7 at attractive centres.", "barriers": "Missed. The cross-sections' own had a value for only 11, which missed by 0.02 eV on average, or as much as their size. Of the 16 classical barriers on the curves, 8 were under 0.1 eV, and the rest were 0.12 to 2.3 eV. So a high barrier or a small cross-section here doesn't show that the real capture is slow."}, "known_error": "A random sample, of 69 levels of 25 defects, was repeated in HSE06 in a cell about twice as large, at one k-point. In gaps over 2 eV the levels moved by 0.3% of the gap on average, the relaxation energies by 1.5% of their mean and the barriers by 5% of theirs. In narrower gaps those were 1.3%, 7% and 27%, the last mostly in a few cases. Cross-sections typically moved under twofold, but at worst by over 10⁵ (in Ge). By the later, fuller set of those repeats, about one in nine distances between the minima, and one in seven Huang–Rhys factors, moved by 10% or more. Searching 26 crossings in all coordinates changed their barriers by about 20% of their mean, and lowered 5 by over 0.1 eV. In a small cell, VASP's HSE06 repeated 172 sums of the two relaxation energies to 0.3% of their mean in the wider gaps, and to 0.5% in the narrower. In one more it ended in another electronic state, and was 55% higher. A barrier that rests on an extended curve is rough. Searching 61 defects again, with three times the random moves, found a lower state at 7 of their 183 stable charges (4%).", "definitions": "Q is the mass-weighted distance along the straight line from the higher charge's minimum (x = 0) to the lower's (x = 1). A charge's relaxation energy is its energy at the other's structure above its own minimum. Its phonon energy is from the cell's curvature along Q about that minimum, and its Huang–Rhys factor counts the phonons in its relaxation. A barrier on the curves is the least classical energy at which the two states meet, with the carrier at its band's edge. Tunnelling or a crossing off the line can make a real activation energy far lower, and a repulsive centre's field adds to it. Marcus's is (released − λ)²/4λ, for the mean relaxation energy λ, where the two are within twofold. A capture is inverted if it releases more than the final charge's relaxation energy. Light's energies are vertical ones, between the level and that band's edge. They're given where they lie in the gap and both charges keep the carrier on the defect, and don't show that it glows. A width is at half height, for a Gaussian. It takes one vibration along the line for all those in the cell, and so is narrower than they would give wherever soft and stiff ones both take part. A cross-section is for direct capture by many phonons alone, into one final structure, and is the coefficient over √(3kT/m), with the density-of-states mass. It leaves out capture through excited or hydrogen-like states, other vibrations, Auger capture and light, so a real one can be far larger. The carrier is taken to be in its band, though many oxides trap holes by themselves. A host's atom between the sites, with an empty site beside it, has sometimes just swung aside by about 1 Å, with its bonds whole. A small v is a vacancy.", "notes_with_values_in_HSE06_unless_they_name_another_method": ["Some of these results are doubtful; see the notes after them."], "band_gap_eV": {"HSE06": 5.59, "DD-r²SCAN": 6.65, "HISS": 6.62, "r²SCAN": 4.91}, "level_above_valence_band_eV": {"HSE06": 5.56, "DD-r²SCAN": 6.2, "HISS": 6.19, "r²SCAN": 5.04}, "distance_between_the_minima_u½Å": {"HSE06": 1.49, "DD-r²SCAN": 1.46, "HISS": 1.5, "r²SCAN": 1.44}, "longest_move_of_an_atom_Å": {"HSE06": 0.12, "DD-r²SCAN": 0.12, "HISS": 0.12, "r²SCAN": 0.11}, "part_of_each_relaxation_energy_from_ions_beyond_the_cell_eV": 0.2, "states": [{"charge": -1, "net_spin_μB": 1, "structure_in_HSE06": "One O lies between the sites, with 3 Al at 1.78 to 1.93 Å and 1 Hf at 2.09 Å. One Hf lies 0.35 Å from a 4-fold site of Al, with 1 O at 2.09 Å, 4 N at 2.09 to 2.84 Å and 1 Al at 2.70 Å. A 4-fold site of N is empty, 1.10 Å from the O and 1.64 Å from the Hf. Those two atoms are 2.09 Å apart.", "relaxation_energy_eV": {"HSE06": 0.74, "DD-r²SCAN": 0.77, "HISS": 0.8, "r²SCAN": 0.72}, "phonon_energy_meV": {"HSE06": 45, "DD-r²SCAN": 47, "HISS": 47, "r²SCAN": 45}, "Huang_Rhys_factor": {"HSE06": 14.0, "DD-r²SCAN": 14.0, "HISS": 15.0, "r²SCAN": 13.0}}, {"charge": -2, "net_spin_μB": 0, "structure_in_HSE06": "One O lies between the sites, with 3 Al at 1.78 to 1.86 Å and 1 Hf at 2.09 Å. One Hf lies 0.36 Å from a 4-fold site of Al, with 1 O at 2.09 Å, 4 N at 2.12 to 2.83 Å and 1 Al at 2.64 Å. A 4-fold site of N is empty, 1.17 Å from the O and 1.60 Å from the Hf. Those two atoms are 2.09 Å apart.", "relaxation_energy_eV": {"HSE06": 0.68, "DD-r²SCAN": 0.71, "HISS": 0.73, "r²SCAN": 0.65}, "phonon_energy_meV": {"HSE06": 45, "DD-r²SCAN": 47, "HISS": 47, "r²SCAN": 45}, "Huang_Rhys_factor": {"HSE06": 12.0, "DD-r²SCAN": 13.0, "HISS": 13.0, "r²SCAN": 12.0}}], "electron_capture": {"reaction": "Hf_Al–O_N(-1) + e⁻ → Hf_Al–O_N(-2)", "centre": "repulsive", "energy_released_eV": {"HSE06": 0.04, "DD-r²SCAN": 0.45, "HISS": 0.43, "r²SCAN": -0.13}, "barrier_on_the_curves_eV": {"DD-r²SCAN": 0.03, "HISS": 0.04}, "Marcus's_barrier_eV": {"HSE06": 0.16, "DD-r²SCAN": 0.03, "HISS": 0.04, "r²SCAN": 0.24}, "absorbed_light_that_frees_the_carrier_eV": {"HSE06": 0.78, "DD-r²SCAN": 1.22, "HISS": 1.23, "r²SCAN": 0.59}, "doubts_on_the_cross_section": "With the coupling at Hf_Al–O_N(-1) instead, HSE06 gives 1.9e-19 cm².", "direct_multiphonon_cross_section_at_300_K_cm²": {"HSE06": 2.1e-22, "DD-r²SCAN": 3.8e-20, "HISS": 3.1e-20, "r²SCAN": 3.6e-24}, "its_range_among_the_hybrids_in_decades": 2.3, "in_HSE06": {"coupling_eV_per_u½Å": 0.0021, "coupling_taken_at": "Hf_Al–O_N(-2)", "Sommerfeld_factor_at_300_K": 0.0077, "coefficient_at_300_K_cm³_per_s": 4.4e-15, "cross_section_cm²": {"150 K": 5.3e-24, "450 K": 1.3e-21}, "its_activation_energy_near_300_K_eV": 0.13}}, "hole_capture": {"reaction": "Hf_Al–O_N(-2) + h⁺ → Hf_Al–O_N(-1)", "centre": "attractive", "energy_released_eV": {"HSE06": 5.56, "DD-r²SCAN": 6.2, "HISS": 6.19, "r²SCAN": 5.04}, "barrier_on_the_curves_eV": {"HSE06": "over 2.5", "DD-r²SCAN": "over 2.5", "HISS": "over 2.5", "r²SCAN": "over 2.5"}, "Marcus's_barrier_eV": {"HSE06": "over 2.5", "DD-r²SCAN": "over 2.5", "HISS": "over 2.5", "r²SCAN": "over 2.5"}, "emitted_light_eV": {"HSE06": 4.81, "DD-r²SCAN": 5.43, "HISS": 5.39, "r²SCAN": 4.32}, "its_width_at_0_K_eV": {"HSE06": 0.52, "DD-r²SCAN": 0.53, "HISS": 0.54, "r²SCAN": 0.51}, "doubts_on_the_cross_section": "In HSE06 the capture releases over three times its relaxation energy, where one vibration gives far too little, and other routes usually take over. The coupling along the line is very weak, as it is where symmetry forbids it, so other vibrations, or a band just past the edge, may carry the capture. The coupling is that of one of several orbitals of nearly the same energy, so the carrier's own may differ. An attractive centre often captures much faster through its hydrogen-like states.", "direct_multiphonon_cross_section_at_300_K_cm²": {"HSE06": "under 1e-24", "DD-r²SCAN": "under 1e-24", "HISS": "under 1e-24", "r²SCAN": "under 1e-24"}, "in_HSE06": {"coupling_eV_per_u½Å": 0.0014, "coupling_taken_at": "Hf_Al–O_N(-1)", "Sommerfeld_factor_at_300_K": 32.0}}, "agreement_between_methods": {"the_level_lies": {"in the gap's upper half": "HSE06, DD-r²SCAN and HISS", "outside the gap": "r²SCAN"}, "the_lower_barrier_on_the_curves_is": {"the electron's": "HSE06, DD-r²SCAN, HISS and r²SCAN"}, "the_electron's_capture_is": {"not inverted": "HSE06, DD-r²SCAN, HISS and r²SCAN"}, "the_hole's_capture_is": {"inverted": "HSE06, DD-r²SCAN, HISS and r²SCAN"}, "range_of_λ_among_the_hybrids_as_percent_of_its_mean": 7}, "atoms_in_HSE06": {"orbital_that_takes_the_carrier": "By Löwdin's projections at x = 0.5 and one k-point, which can make like atoms differ, it has 43% on Hf1 (mostly d) and 10% on Al3 (mostly p), and 3% on the half of the atoms that is furthest from the defect.", "bonds_and_near_distances_that_change_most_Å_from_-1_to_-2": ["Al2–N5 1.923 → 2.000", "Al1–N4 1.921 → 1.996", "Al4–O1 1.934 → 1.860", "Al3–Hf1 2.700 → 2.639", "Al3–N7 1.942 → 1.979", "Al5–N6 1.882 → 1.846"], "columns": "atom | place at x = 0, in Å from the defect's middle | move to x = 1, in Å | moments at x = 0 and 1, in μB | Bader charges likewise", "nearest_atoms": ["O1 | 0.66 0.38 0.60 | 0.01 0.01 0.08 | 0.02 0.00 | -1.77 -1.78", "Hf1 | -1.03 -0.59 -0.15 | 0.03 0.02 0.01 | 0.40 0.00 | 1.77 1.48", "Al1 | 0.39 2.11 0.26 | -0.06 -0.05 -0.08 | 0.03 0.00 | 2.48 2.44", "Al2 | 2.02 -0.72 0.26 | -0.08 -0.03 -0.09 | 0.03 0.00 | 2.48 2.43", "Al3 | 0.33 0.18 -2.36 | 0.02 0.01 0.08 | 0.09 0.00 | 1.43 1.20", "Al4 | 0.43 0.25 2.52 | 0.00 0.00 0.00 | 0.00 0.00 | 2.50 2.50", "N1 | -2.89 0.29 -0.50 | -0.02 0.00 0.02 | 0.03 0.00 | -2.34 -2.37", "N2 | -1.19 -2.65 -0.50 | -0.01 -0.01 0.02 | 0.03 0.00 | -2.35 -2.37", "N3 | -1.18 -0.68 2.08 | -0.01 0.00 0.01 | 0.01 0.00 | -2.34 -2.35", "N4 | 0.36 2.17 2.18 | -0.02 0.01 -0.01 | 0.00 0.00 | -2.47 -2.46", "N5 | 2.06 -0.77 2.18 | 0.00 -0.02 -0.01 | 0.00 0.00 | -2.46 -2.46", "N6 | 1.94 -2.50 -0.40 | 0.04 -0.07 0.01 | 0.03 0.00 | -2.51 -2.53", "N7 | 1.94 -0.68 -3.00 | 0.02 0.01 -0.03 | 0.01 0.00 | -2.51 -2.52", "Al5 | 3.49 -3.40 0.16 | 0.02 -0.03 0.01 | 0.01 0.00 | 2.48 2.48"]}, "curves_in_HSE06": {"columns": "x | Q in u½Å | the cell's energy in eV above its own minimum, of Hf_Al–O_N(-1) | of Hf_Al–O_N(-2). Brackets mark a point that the curve leaves out, as one charge's electrons are changing their state there or before it, and a dash one that wasn't obtained.", "points": ["-2.26 | -3.35 | 2.596 | –", "-1.65 | -2.45 | 1.398 | (2.750)", "-1.07 | -1.60 | 0.596 | (1.819)", "-0.51 | -0.76 | 0.137 | 1.036", "0.00 | 0.00 | 0.000 | 0.480", "0.25 | 0.37 | 0.033 | 0.277", "0.50 | 0.74 | 0.134 | 0.126", "0.75 | 1.11 | 0.303 | 0.032", "1.00 | 1.49 | 0.544 | 0.000", "1.52 | 2.26 | 1.287 | 0.152", "2.03 | 3.02 | 2.338 | 0.616", "2.53 | 3.77 | 3.710 | 1.414", "3.05 | 4.53 | 5.475 | 2.614"]}, "host_crystal": {"primitive_cell_Å": ["3.1071 0.0000 0.0000", "-1.5536 2.6908 0.0000", "0.0000 0.0000 4.9789"], "supercell_matrix": [[-4, 0, 0], [1, -2, 2], [2, 5, 0]], "nearest_image_Å": 12.4, "means_over_directions_in_r²SCAN": {"optical_permittivity": 4.24, "static_permittivity": 8.23, "mean_longitudinal_optical_phonon_meV": 113}, "masses_of_one_band_and_valley_in_HSE06": {"electron": {"density_of_states": 0.3, "harmonic_mean": 0.3}, "hole": {"density_of_states": 1.6, "harmonic_mean": 0.64}}}, "notes_on_the_results": {"notes_with_values_in_HSE06_unless_they_name_another_method": ["In Hf_Al–O_N(-1), O has left its site.", "This Hf_Al–O_N(-2) lies 0.31 eV above the lowest that was found at that charge, and so is metastable. The level between the two charges' lowest states is at 5.24 eV from the valence band's edge.", "In Hf_Al–O_N(-2), O has left its site.", "In r²SCAN the level lies outside the gap, so one of the two charges would give up its carrier to a band."]}, "run_times": ["HSE06 relaxation and search for lower electronic states in our DFT code, 4 runs (160 atoms): 21 to 28 s each on one H100.", "HSE06 in our DFT code: both charges' relaxations, the points of both curves, and the searches for lower electronic states (160 atoms): 162 s on one H100.", "HSE06 relaxation of the perfect supercell, and band edges in the primitive cell, in our DFT code (160 atoms): 10 s on one H200.", "HSE06 electron–phonon couplings with the band edges in our DFT code (160 atoms): 99 s on one H100.", "DD-r²SCAN in our DFT code: both charges' relaxations, the points of both curves, and the searches for lower electronic states (160 atoms): 183 s on one H100.", "DD-r²SCAN relaxation of the perfect supercell, and band edges in the primitive cell, in our DFT code (160 atoms): 15 s on one H200.", "HISS in our DFT code: both charges' relaxations, the points of both curves, and the searches for lower electronic states (160 atoms): 190 s on one H100.", "HISS relaxation of the perfect supercell, and band edges in the primitive cell, in our DFT code (160 atoms): 26 s on one H200.", "r²SCAN in our DFT code: both charges' relaxations, the points of both curves, and the searches for lower electronic states (160 atoms): 540 s on 32 vCPUs (Intel Xeon 6975P-C).", "r²SCAN relaxation of the perfect supercell, and band edges in the primitive cell, in our DFT code (160 atoms): 20 s on one H200."]}